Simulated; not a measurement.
{"formula": "Sm3TaO7", "space_group": "C222_1", "property": "lattice thermal conductivity", "of": {"temperature_K": 600}, "method": {"name": "the phonons' Boltzmann equation with three-phonon, four-phonon and isotope scattering, and wave-like tunnelling between branches, on forces from r²SCAN", "program": "Our DFT code, phono3py 4.13 and FourPhonon 1.3, with our own scripts for the force constants", "known_error": "In our test of r²SCAN near 300 K on 7 crystals with such strongly damped phonons, it was typically a factor of 1.4 from the measured value, and mostly too low."}, "notes": ["The conductivity is a mean over directions, for the perfect lattice as it is at 0 K, whether or not that survives to this temperature.", "The force constants were fitted to the forces in 70 randomly displaced supercells, with Born charges found by perturbation theory in our DFT code with r²SCAN.", "The strongest bonds set the cubic forces' share, which says little of a loosely held atom.", "The carriers' medians are weighted by the heat that each mode carries, and that of the free path needn't be the product of the other two. These medians follow whichever modes still carry the heat, so more scattering can raise them.", "Branches are counted from the lowest at each wavevector.", "The phonons' mesh has 250 wavevectors, and a listed mode's share of the heat is that of all its equivalent wavevectors together. The modes nearest Γ also stand for the longer waves that the mesh misses, so their shares, and those of the lowest frequencies, depend on the mesh. The four-phonon rates are sampled at random, so the lifetime and share of a mode that is scattered mostly that way can be far off.", "Tunnelling between branches is in the conductivity, and is left out of the shares of the heat and of the medians.", "The 4f levels of Sm, which scatter phonons and hold heat in a real crystal, are left out.", "An element's sites are numbered in the order in which the structure lists them.", "Wavevectors q are in the reciprocal axes of the conventional cell. After ≡ comes the shortest equivalent one.", "Our tests of these vibrations against measurement had no crystal with a partly filled 4f shell in the core.", "The values leave out spin–orbit coupling.", "The remaining notes are on the crystal's structure and ground state.", "Sm is calculated as trivalent, with its 4f electrons held in the core, so their moment and levels are left out. Its PAW file is pslibrary's, regenerated with an added f projector that was set by agreement with VASP.", "Sm's empty 4f level may really lie below the conduction band, and narrow the gap.", "The gap in r²SCAN is usually too narrow, unless a real 4f level lies inside it.", "With spin–orbit coupling a gap in r²SCAN is usually too narrow, so it needn't be nearer the real one than the gap without.", "The ground state's values with spin–orbit coupling are our DFT code's without it, plus the changes that VASP finds in r²SCAN, since our DFT code can't add it with our PAW files that hold 4f electrons in the core."], "caution": "Some of these results are doubtful; see the notes after them.", "structure": {"cell": {"a": 7.666, "b": 10.71, "c": 7.57}, "sites": [["Sm", "4a", 0.0338, 0, 0], ["Sm", "8c", 0.2325, 0.2687, 0.7588], ["Ta", "4a", 0.5016, 0, 0], ["O", "4b", 0, 0.1294, 0.25], ["O", "4b", 0, 0.5619, 0.25], ["O", "4b", 0, 0.8624, 0.25], ["O", "8c", 0.1758, 0.3733, 0.0412], ["O", "8c", 0.2013, 0.3787, 0.477]], "relaxed_in": "r²SCAN", "starting_structure": "a measured one from the Crystallography Open Database"}, "values": {"conductivity_W_per_m_K": 1.8, "conductivity_by_axis_W_per_m_K": {"a": 1.5, "b": 1.6, "c": 2.4}, "isotopically_pure_conductivity_W_per_m_K": 1.8, "conductivity_in_100_nm_grains_W_per_m_K": 1.6, "conductivity_by_axis_within_one_100_nm_grain_W_per_m_K": {"a": 1.3, "b": 1.5, "c": 2.0}, "frequency_below_which_heat_is_carried_in_100_nm_grains_cm-1": {"50%": 59, "90%": 307}, "percent_of_heat_by_the_lowest_three_branches_in_100_nm_grains": 62, "lattice_thermal_diffusivity_mm2_per_s": 0.67, "isochoric_heat_capacity_MJ_per_m3_K": 2.75, "heat_carriers": {"median_free_path_nm": 16, "median_speed_km_per_s": 2.8, "median_lifetime_ps": 6.4, "percent_of_heat_capacity_that_carries_half_the_heat": 0.32}, "frequency_below_which_heat_is_carried_cm-1": {"50%": 51, "90%": 205}, "percent_of_heat_by_frequency_cm-1": {"0 to 50": 49, "50 to 100": 26, "100 to 150": 10, "150 to 200": 5, "200 to 250": 2, "250 to 300": 1, "300 to 350": 1, "350 to 400": 1, "400 to 450": 1, "over 450": 5}, "percent_of_heat_by_branch": {"1": 17, "2": 37, "3": 15, "4": 1, "5": 1, "6": 1, "7 to 66": 26}, "modes_that_carry_the_most_heat": [{"branch": 2, "at": "q = (1/5, 0, 0)", "equivalent_wavevectors": 2, "frequency_cm-1": 28, "speed_km_per_s": 3.0, "lifetime_ps": 35, "percent_of_heat": 6.6}, {"branch": 3, "at": "q = (0, 0, 1/5)", "equivalent_wavevectors": 2, "frequency_cm-1": 54, "speed_km_per_s": 5.8, "lifetime_ps": 7.7, "percent_of_heat": 5.6}, {"branch": 2, "at": "q = (0, 1/5, 1/5)", "equivalent_wavevectors": 4, "frequency_cm-1": 34, "speed_km_per_s": 2.9, "lifetime_ps": 19, "percent_of_heat": 5.4}, {"branch": 1, "at": "q = (0, 0, 1/5)", "equivalent_wavevectors": 2, "frequency_cm-1": 28, "speed_km_per_s": 3.0, "lifetime_ps": 27, "percent_of_heat": 5.3}, {"branch": 2, "at": "q = (0, 0, 1/5)", "equivalent_wavevectors": 2, "frequency_cm-1": 31, "speed_km_per_s": 3.5, "lifetime_ps": 17, "percent_of_heat": 4.2}, {"branch": 2, "at": "q = (1/5, 1/5, 0)", "equivalent_wavevectors": 4, "frequency_cm-1": 34, "speed_km_per_s": 2.8, "lifetime_ps": 13, "percent_of_heat": 3.3}, {"branch": 2, "at": "q = (1/5, 1/5, 1/5)", "equivalent_wavevectors": 8, "frequency_cm-1": 42, "speed_km_per_s": 2.7, "lifetime_ps": 7.7, "percent_of_heat": 3.2}, {"branch": 2, "at": "q = (0, 1/5, 0)", "equivalent_wavevectors": 2, "frequency_cm-1": 23, "speed_km_per_s": 3.3, "lifetime_ps": 21, "percent_of_heat": 3.0}], "heat_capacity_weighted_anharmonic_linewidth_percent_of_frequency": 7.5, "cubic_forces_at_classical_thermal_displacements_percent_of_harmonic": 21, "four_phonon_percent_of_heat_carrying_phonons_scattering": 25, "tunnelling_percent_of_conductivity": 42}, "ground_state": {"method": "r²SCAN", "program": "our DFT code", "energy_above_hull_meV_per_atom": 0, "magnetic_order_without_4f_moments": "none"}, "notes_on_the_results": {"notes": ["The conductivity would be 24% higher without four-phonon scattering, and unchanged in the relaxation-time approximation.", "Our own correction for the longest sound waves, which phono3py's mesh samples poorly, gives 12% of the conductivity.", "The grains' walls are taken to scatter every phonon. The conductivity in grains includes 0.77 W/(m K) of tunnelling, which was calculated again with the walls' scattering added to the modes' widths. The values by axis within one grain include tunnelling.", "Tunnelling isn't calculated again for the mean values without four-phonon scattering and with one isotope of each element, but is held at 0.77 W/(m K).", "By the fitted force constants, the lowest optical mode at Γ is 75 cm⁻¹, with 68% of its kinetic energy on Sm (53% on Sm1 and 14% on Sm2), 20% on O (17% on O4) and 12% on Ta; and the lowest mode of the waves that double the cell, at the zone-boundary point q = (1, 0, 0) ≡ (0, 1, 0), is 36 cm⁻¹, with 61% of its kinetic energy on Sm (37% on Sm2 and 24% on Sm1) and 39% on O (26% on O4). Under 40 cm⁻¹ the fit can be off by tens of cm⁻¹, and can hide a weak instability. A mode can be low because its atoms are heavy, so these shares needn't show which atom is held most loosely.", "At 600 K its phonons are strongly damped. Heat then also shifts their frequencies, which is left out, and can change the value by a third or more.", "A separate calculation of its harmonic spectrum, by frozen waves, found no imaginary mode at its own wavevectors.", "The remaining notes are on the crystal's structure and ground state.", "The ground state's band edges weren't searched for again with spin–orbit coupling, so its gap with that may be too wide."]}, "run_times": {"this_property": ["Drawing of randomly displaced supercells: 3 s on 4 vCPUs (Intel Xeon).", "Our DFT code, r²SCAN single point, 62 runs: from 11 s (88 atoms, 4 k-points) to 29 s (110 atoms, 6 k-points) on 16 vCPUs (AMD EPYC), summing to 18 min.", "Our DFT code, r²SCAN single point, 12 runs: from 20 s (88 atoms, 2 k-points) to 27 s (66 atoms, 4 k-points) on 4 vCPUs (AMD EPYC), summing to 4.8 min.", "Our DFT code, r²SCAN DFPT permittivity and Born charges with their ground state (22 atoms, 36 k-points, 144-point k-mesh for the field's response in a reduced basis): 19 min on 4 vCPUs (AMD EPYC 7R32).", "phono3py and FourPhonon, phonon Boltzmann transport with three-phonon scattering and randomly sampled four-phonon processes, after a fit of force constants to given forces (22 atoms, 250 three-phonon q-points): 5.1 min on 16 vCPUs (AMD EPYC).", "Together these used 7.8 vCPU-hours."]}}